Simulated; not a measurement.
{"material": "amorphous Sc₀.₆Sn₀.₄O₁.₇ on 4H-SiC", "family": "amorphous insulators on GaN and silicon carbide", "design": {"channel": "4H-SiC", "host": "Sc", "guest": "Sn", "share": 0.4, "nitrogen": 0}, "what": "one cell of amorphous Sc₀.₆Sn₀.₄O₁.₇", "formula": "Sc24Sn16O68", "method": "Quenched from the melt with the learned potential PET-MAD, which also gave the vibrations, and relaxed with its cell in r²SCAN (our DFT code). The gap with vibrations is from one snapshot, so its difference from the gap at rest is noisy. A gap is at Γ. It passes over one filled level for every 20 anions, and up to as many empty ones that are spread over fewer than ten atoms. The optical permittivity is from r²SCAN in VASP.", "check_against_measurements": {"summary": "Barriers for holes were compared with 18 photoemission values from three groups, mostly of simple oxides on GaN. A change of insulator within one group's values was 0.63 eV off, against 1.03 eV for predicting no change, but among the metal oxides alone it was hardly better than predicting no change. Barriers for electrons failed the same check (1.6 eV off, no better than no change), and oxynitrides, the interface's own dipole and the other properties are unchecked.", "properties": {"barrier for holes": {"bar": "missed, with an error in a change of 0.63 eV, where 0.5 was allowed and predicting no change gives 1.03", "least_change_taken_as_resolved": "0.65 eV"}}, "failed": {"barrier for electrons": "an error in a change of 1.63 eV, against a bar of 0.50 and 1.60 for predicting no change"}}, "known_limit": "Against 12 measured cases on GaN and SiC, ten of this method's conduction edges were within about 0.8 eV, as often high as low. MgO's was about 3 eV too low, and that of an oxide of Al and Ti 1.5 eV too high. So a change in the barrier for electrons between insulators was no better than predicting none.", "caveats": ["By our own rule, a cell is partly crystallised if its cations' strongest Bragg peak is over half a perfect crystal's. Glassy ones have 0.15 to 0.4 of it, and some lie between.", "The hybrid's gaps of these glasses can miss those of real films by about 2 eV either way. Silica's is 9.9 eV against a measured 8.9 (Afanas'ev and Stesmans, 2000), and MgO's barriers on GaN are 2.3 eV for holes and 0.1 for electrons, against a measured 1.2 and 2.8 (Supardan and colleagues, 2019)."], "quench_ps": 13.8, "partly_crystallised": false, "density_g_cm3": 4.56, "optical_permittivity_zz": 3.826, "gap_ev": {"r2scan": 2.95, "hse06": 3.97, "dielectric_dependent_pbe0": 4.822, "dielectric_dependent_pbe0_with_vibrations": 4.514}, "cations": {"Sc": {"anions_around": 5.708, "median_bond_angstrom": 2.096}, "Sn": {"anions_around": 5.438, "median_bond_angstrom": 2.043}}, "largest_force_left_ev_angstrom": 0.023, "structure_from_learned_potential": {"lattice_angstrom": [[11.477, 0.0, 0.0], [0.0, 11.477, 0.0], [0.0, 0.0, 11.477]], "sites_fractional": [["O", 0.7272, 0.901, 0.8556], ["O", 0.9438, 0.8869, 0.992], ["Sc", 0.6319, 0.1161, 0.0843], ["O", 0.5028, 0.6833, 0.527], ["O", 0.5472, 0.8039, 0.7402], ["O", 0.5549, 0.4585, 0.6008], ["O", 0.8953, 0.3099, 0.3104], ["O", 0.2403, 0.6696, 0.6319], ["O", 0.6952, 0.8663, 0.5815], ["Sc", 0.0348, 0.4026, 0.3895], ["O", 0.8839, 0.0528, 0.6881], ["Sn", 0.4462, 0.4177, 0.7397], ["O", 0.5286, 0.3438, 0.8728], ["Sn", 0.1615, 0.486, 0.0816], ["O", 0.2785, 0.7097, 0.3669], ["Sn", 0.8616, 0.1385, 0.3234], ["O", 0.3645, 0.8792, 0.2112], ["Sn", 0.7287, 0.3675, 0.3292], ["Sn", 0.7429, 0.8617, 0.4142], ["O", 0.4722, 0.0407, 0.9832], ["O", 0.9489, 0.5007, 0.7547], ["O", 0.212, 0.9773, 0.0305], ["Sn", 0.6293, 0.6036, 0.2155], ["Sc", 0.4552, 0.8897, 0.872], ["Sn", 0.2943, 0.0266, 0.4807], ["Sc", 0.4398, 0.7743, 0.3925], ["O", 0.0942, 0.4276, 0.9189], ["O", 0.4692, 0.0662, 0.4981], ["Sn", 0.3516, 0.0286, 0.1168], ["O", 0.2268, 0.0638, 0.3243], ["Sc", 0.5684, 0.1097, 0.3606], ["Sc", 0.2487, 0.247, 0.2862], ["Sn", 0.9522, 0.1968, 0.6156], ["Sc", 0.2344, 0.7599, 0.2068], ["Sc", 0.1316, 0.535, 0.7381], ["O", 0.1153, 0.4745, 0.5739], ["O", 0.9289, 0.3425, 0.5334], ["O", 0.4569, 0.5726, 0.8153], ["O", 0.088, 0.5629, 0.3596], ["Sc", 0.4102, 0.6278, 0.9857], ["O", 0.8297, 0.6936, 0.9014], ["O", 0.2593, 0.1367, 0.6066], ["Sn", 0.2123, 0.5885, 0.4738], ["Sc", 0.7351, 0.763, 0.727], ["O", 0.1422, 0.9242, 0.514], ["O", 0.5776, 0.0696, 0.718], ["O", 0.3305, 0.7719, 0.8185], ["Sc", 0.9756, 0.9237, 0.5998], ["Sc", 0.0539, 0.9806, 0.0866], ["O", 0.0769, 0.6602, 0.8552], ["Sc", 0.7323, 0.0605, 0.7866], ["O", 0.0963, 0.8624, 0.2141], ["O", 0.3728, 0.9701, 0.7298], ["Sc", 0.2408, 0.8568, 0.6841], ["O", 0.7166, 0.1944, 0.2291], ["O", 0.09, 0.2551, 0.7027], ["O", 0.3224, 0.4353, 0.0095], ["O", 0.0214, 0.1874, 0.9422], ["Sn", 0.6461, 0.5855, 0.5039], ["Sc", 0.4233, 0.6875, 0.6933], ["O", 0.5734, 0.4874, 0.3584], ["O", 0.1545, 0.2845, 0.4293], ["O", 0.4836, 0.7867, 0.011], ["O", 0.4924, 0.7004, 0.2414], ["O", 0.3063, 0.1982, 0.1168], ["O", 0.7768, 0.4746, 0.4645], ["Sc", 0.5309, 0.934, 0.6101], ["Sc", 0.0597, 0.9555, 0.3549], ["O", 0.4183, 0.2881, 0.6222], ["O", 0.7102, 0.6891, 0.3731], ["O", 0.5532, 0.5486, 0.0562], ["O", 0.7056, 0.7413, 0.1391], ["O", 0.8159, 0.4184, 0.9505], ["Sc", 0.4035, 0.1369, 0.7183], ["O", 0.5085, 0.0561, 0.2041], ["Sc", 0.6452, 0.4121, 0.0161], ["Sc", 0.2253, 0.3204, 0.5842], ["O", 0.3299, 0.4571, 0.4885], ["Sc", 0.5503, 0.8595, 0.1675], ["O", 0.6968, 0.9556, 0.1001], ["Sc", 0.994, 0.8064, 0.8369], ["O", 0.7252, 0.4606, 0.1815], ["O", 0.3214, 0.2088, 0.8614], ["O", 0.0919, 0.9103, 0.7427], ["O", 0.4097, 0.2528, 0.3507], ["Sn", 0.9429, 0.5528, 0.9246], ["O", 0.7348, 0.6041, 0.6543], ["O", 0.267, 0.4156, 0.7464], ["Sn", 0.4049, 0.2837, 0.9967], ["O", 0.0036, 0.5641, 0.0852], ["O", 0.7377, 0.0405, 0.3973], ["O", 0.2575, 0.6368, 0.086], ["O", 0.3686, 0.87, 0.5325], ["Sn", 0.8766, 0.2642, 0.9003], ["O", 0.7447, 0.1574, 0.938], ["O", 0.5544, 0.2806, 0.0846], ["Sc", 0.8349, 0.4449, 0.639], ["O", 0.829, 0.276, 0.7321], ["O", 0.9705, 0.0989, 0.4671], ["Sc", 0.1555, 0.2734, 0.8582], ["O", 0.9014, 0.7979, 0.6901], ["O", 0.5767, 0.8912, 0.355], ["O", 0.1524, 0.3765, 0.2139], ["Sn", 0.779, 0.8308, 0.0099], ["O", 0.9168, 0.8701, 0.4286], ["O", 0.9763, 0.0586, 0.2261], ["Sn", 0.4787, 0.3645, 0.4633], ["O", 0.6295, 0.2682, 0.4348]]}, "structure_after_r2scan": {"lattice_angstrom": [[11.338, 0.102, 0.205], [0.102, 11.877, -0.054], [0.205, -0.054, 11.001]], "sites_fractional": [["O", 0.7484, 0.8928, 0.85], ["O", 0.9759, 0.8746, 0.9812], ["Sc", 0.6482, 0.1165, 0.0935], ["O", 0.5019, 0.6946, 0.5415], ["O", 0.4971, 0.8121, 0.7738], ["O", 0.5281, 0.4761, 0.597], ["O", 0.8974, 0.3068, 0.3014], ["O", 0.2411, 0.6298, 0.6071], ["O", 0.7066, 0.8495, 0.5965], ["Sc", 0.0358, 0.3811, 0.3925], ["O", 0.872, 0.0435, 0.6657], ["Sn", 0.4142, 0.4387, 0.7374], ["O", 0.5152, 0.3845, 0.8679], ["Sn", 0.1293, 0.4957, 0.1421], ["O", 0.279, 0.7089, 0.363], ["Sn", 0.865, 0.1392, 0.3156], ["O", 0.3697, 0.9056, 0.2761], ["Sn", 0.738, 0.3801, 0.3291], ["Sn", 0.7481, 0.8624, 0.4179], ["O", 0.4884, 0.9754, 0.029], ["O", 0.9473, 0.5043, 0.7349], ["O", 0.2451, 0.9903, 0.0184], ["Sn", 0.6285, 0.614, 0.2124], ["Sc", 0.385, 0.8899, 0.9059], ["Sn", 0.3219, 0.0162, 0.4444], ["Sc", 0.4394, 0.7772, 0.4004], ["O", 0.0333, 0.3792, 0.9232], ["O", 0.4851, 0.0602, 0.5139], ["Sn", 0.3571, 0.0405, 0.1473], ["O", 0.2454, 0.0863, 0.2998], ["Sc", 0.5831, 0.1296, 0.3775], ["Sc", 0.2671, 0.2659, 0.2897], ["Sn", 0.9502, 0.1853, 0.614], ["Sc", 0.2664, 0.7742, 0.1887], ["Sc", 0.1263, 0.5331, 0.7103], ["O", 0.122, 0.4538, 0.5427], ["O", 0.9223, 0.3297, 0.5358], ["O", 0.3879, 0.5899, 0.8125], ["O", 0.088, 0.5405, 0.3242], ["Sc", 0.3788, 0.5986, 0.0021], ["O", 0.834, 0.6849, 0.9056], ["O", 0.2753, 0.1165, 0.5924], ["Sn", 0.2176, 0.5705, 0.4376], ["Sc", 0.7803, 0.7478, 0.7347], ["O", 0.1522, 0.941, 0.4976], ["O", 0.5957, 0.0736, 0.7227], ["O", 0.2498, 0.8136, 0.7893], ["Sc", 0.9789, 0.9171, 0.5964], ["Sc", 0.0687, 0.0014, 0.0553], ["O", 0.0876, 0.6301, 0.8608], ["Sc", 0.7473, 0.056, 0.7968], ["O", 0.1266, 0.8793, 0.195], ["O", 0.3804, 0.0024, 0.7634], ["Sc", 0.2349, 0.9553, 0.6778], ["O", 0.7171, 0.201, 0.234], ["O", 0.0929, 0.2265, 0.7059], ["O", 0.2948, 0.4312, 0.019], ["O", 0.0343, 0.1573, 0.9533], ["Sn", 0.6445, 0.594, 0.5136], ["Sc", 0.3758, 0.7168, 0.6895], ["O", 0.5759, 0.5011, 0.3588], ["O", 0.1525, 0.2603, 0.4311], ["O", 0.3707, 0.7662, 0.0292], ["O", 0.4916, 0.7185, 0.2344], ["O", 0.3233, 0.2044, 0.1158], ["O", 0.7797, 0.4802, 0.4709], ["Sc", 0.5371, 0.9231, 0.646], ["Sc", 0.0627, 0.9588, 0.3386], ["O", 0.402, 0.3061, 0.6134], ["O", 0.713, 0.69, 0.3733], ["O", 0.5397, 0.5485, 0.0638], ["O", 0.6967, 0.7487, 0.1233], ["O", 0.8026, 0.4176, 0.9309], ["Sc", 0.4311, 0.1454, 0.6953], ["O", 0.5221, 0.0667, 0.2237], ["Sc", 0.641, 0.4179, 0.0098], ["Sc", 0.216, 0.2926, 0.588], ["O", 0.3245, 0.4384, 0.3926], ["Sc", 0.5654, 0.8788, 0.1763], ["O", 0.7237, 0.9581, 0.1107], ["Sc", 0.0654, 0.7981, 0.8292], ["O", 0.7254, 0.468, 0.1756], ["O", 0.3373, 0.2207, 0.8508], ["O", 0.0746, 0.9513, 0.7427], ["O", 0.4312, 0.2416, 0.3586], ["Sn", 0.939, 0.5415, 0.9187], ["O", 0.7293, 0.597, 0.6697], ["O", 0.237, 0.4039, 0.7512], ["Sn", 0.4044, 0.2995, 0.9927], ["O", 0.9766, 0.5522, 0.0911], ["O", 0.7445, 0.0391, 0.397], ["O", 0.2382, 0.6194, 0.1235], ["O", 0.3715, 0.8768, 0.5529], ["Sn", 0.8973, 0.266, 0.9163], ["O", 0.7703, 0.1523, 0.9529], ["O", 0.563, 0.2727, 0.0608], ["Sc", 0.824, 0.4317, 0.6487], ["O", 0.8387, 0.2619, 0.7445], ["O", 0.976, 0.1017, 0.4522], ["Sc", 0.1587, 0.2639, 0.8691], ["O", 0.9488, 0.7764, 0.6892], ["O", 0.5855, 0.8852, 0.362], ["O", 0.1305, 0.3472, 0.2155], ["Sn", 0.8048, 0.8323, 0.0083], ["O", 0.9235, 0.8685, 0.4186], ["O", 0.9772, 0.0552, 0.2078], ["Sn", 0.4785, 0.3769, 0.453], ["O", 0.6384, 0.2888, 0.4465]]}, "run_times": ["r²SCAN and HSE06 on the channel's crystal in our DFT code (8 atoms): 8 s on 16 vCPUs (Intel Xeon).", "melt, quench and vibrations of the glass with PET-MAD, 6 runs (108 atoms): 2,103 to 2,204 s each on 4 vCPUs (AMD EPYC).", "r²SCAN relaxation of the glass in our DFT code, 6 runs (108 atoms): 97 to 537 s each on 16 vCPUs (AMD EPYC).", "levels of the glass in our DFT code, once with HSE06 and twice with dielectric-dependent PBE0, 6 runs (108 atoms): 332 to 601 s each on 16 vCPUs (AMD EPYC, Intel Xeon).", "melt and quench of the insulator on the channel with PET-MAD, 10 runs (280 atoms): 701 to 1,412 s each on 16 vCPUs (AMD EPYC, Intel Xeon).", "r²SCAN relaxation of the stack in our DFT code, 10 runs (376 atoms): 295 to 664 s each on 16 vCPUs (AMD EPYC, Intel Xeon)."]}